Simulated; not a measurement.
{"formula": "C8H14N4NiO8", "space_group": "C2/c", "property": "effective masses", "method": {"name": "r²SCAN+rVV10 without spin–orbit coupling or phonons, as the bare bands' conductivity masses, averaged over each edge's carriers at 300 K", "program": "The DFT code and BoltzTraP2 26.3.1"}, "notes": ["A carrier's mass is the harmonic mean over directions.", "The distance to the next band is the least at one k-point, among the states within 0.1 eV of the edge.", "A density-of-states mass is that of one band with both spins which would hold as many carriers.", "The moments are held in their order, which a real crystal may have lost at 300 K. Another order, even of nearly the same energy, can halve or double a heavy mass.", "Coordinates of k are in the reciprocal axes of the conventional cell.", "The remaining notes are on the crystal's structure and ground state.", "Without a U, the gap in r²SCAN+rVV10 of a compound with moments on an open d shell can be several times too narrow.", "r²SCAN+rVV10 can choose the wrong magnetic order, or give one to a crystal that really has none."], "caution": "Some of these results are doubtful; see the notes after them.", "structure": {"cell": {"a": 13.268, "b": 6.986, "c": 12.797, "beta": 109.07}, "sites": [["Ni", "4e", 0, 0.036, 0.25], ["C", "8f", 0.1473, 0.0265, 0.9759], ["C", "8f", 0.1607, 0.44, 0.5402], ["C", "8f", 0.1641, 0.4928, 0.939], ["C", "8f", 0.2462, 0.0894, 0.37], ["O", "8f", 0.0482, 0.2378, 0.1593], ["O", "8f", 0.0535, 0.1757, 0.6687], ["O", "8f", 0.0859, 0.4685, 0.8518], ["O", "8f", 0.2466, 0.1689, 0.2803], ["N", "8f", 0.1482, 0.0336, 0.3792], ["N", "8f", 0.2343, 0.0465, 0.0647], ["H", "8f", 0.0076, 0.2883, 0.6645], ["H", "8f", 0.0089, 0.3579, 0.1592], ["H", "8f", 0.0723, 0.0652, 0.9867], ["H", "8f", 0.0843, 0.4, 0.5463], ["H", "8f", 0.1233, 0.2565, 0.2043], ["H", "8f", 0.1271, 0.2243, 0.6999], ["H", "8f", 0.2283, 0.0861, 0.1398]], "relaxed_in": "r²SCAN+rVV10", "starting_structure": "a measured one from the Crystallography Open Database"}, "values": {"electron_mass_mₑ": 6.4, "electron_masses_by_direction_mₑ": {"along b": 4.9, "along c": 5.8, "normal to the bc plane": 10}, "electron_density_of_states_mass_mₑ": 3.1, "effective_density_of_conduction_states_at_300_K_per_cm3": 1.4e+20, "conduction_bottom_at": "zone-boundary point k = (1, 0, 0)", "distance_to_the_next_conduction_band_of_its_spin_eV": 0.0, "distance_to_the_conduction_bottom_of_the_other_spin_eV": 0.1, "hole_mass_mₑ": 12, "hole_masses_by_direction_mₑ": {"at 3° from the normal to the bc plane": 7.2, "at 3° from c": 15, "along b": 28}, "hole_density_of_states_mass_mₑ": 6.1, "effective_density_of_valence_states_at_300_K_per_cm3": 3.8e+20, "valence_top_at": "Γ", "distance_to_the_next_valence_band_of_its_spin_eV": 0.0, "distance_to_the_valence_top_of_the_other_spin_eV": 0.12}, "ground_state": {"method": "r²SCAN+rVV10", "program": "dft", "energy_above_hull_meV_per_atom": 106, "magnetic_order": "ferromagnetic", "kind_of_order_is_decided_in_this_method": false}, "notes_on_the_results": {"notes": ["HSE06 puts the valence top at zone-boundary point k = (0.5, 0.5, 0), so the holes' masses may differ from these.", "The remaining notes are on the crystal's structure and ground state.", "Its volume ends 6% smaller than in the measured structure from which it began. The calculation leaves out thermal and zero-point expansion.", "The magnetic order is undecided, since the lowest states are too close to rank with confidence.", "The gap depends on the order: in r²SCAN+rVV10 and on the same k-points, another state, with opposed spins and no net moment, has a gap that is 0.08 eV wider."], "on_the_method": {"known_error": "We have no test on magnets or on crystals of molecules or on bands as narrow as its electrons' and holes', whose masses depend strongly on the functional, and whose real carriers often hop as small polarons."}}, "run_times": {"this_property": ["r²SCAN+rVV10 single point with band energies, 6 runs (70 atoms, 72 k-points, spin-polarised): from 22 s (bands at 32 k-points) to 7.0 min (bands at 320 k-points) on 16 vCPUs, summing to 16 min.", "BoltzTraP2, band interpolation and Boltzmann transport (70 atoms, 27 bands, 304 irreducible k-points): 15 s on 4 vCPUs (AMD EPYC).", "Together these used 4.2 vCPU-hours."]}}